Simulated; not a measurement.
{"formula": "CaNiRhO4", "space_group": "C2/c", "property": "band gap", "method": {"name": "HSE06, without phonons or spin–orbit coupling", "program": "dft", "known_error": "In our tests on 44 magnetic insulators of 3d metals, HSE06 missed the measured gap, mostly an edge of absorption, by 0.7 eV on average, and was usually too wide."}, "notes": ["The least direct gap is taken within one spin.", "HSE06's band edges were sought on its k-mesh, at points where the ground state's bands lie at or near their edges, and where its own levels pointed to a narrower gap. So a place that symmetry doesn't fix is usually taken from those bands, and is only rough.", "An atomic sphere holds only a third to three quarters of a 4d or 5d ion's spin.", "Coordinates of k are in the reciprocal axes of the conventional cell.", "The remaining notes are on the crystal's structure and ground state.", "r²SCAN+U can choose the wrong magnetic order, or give one to a crystal that really has none.", "With a U, an order of the d orbitals can distort a crystal far more than it really does."], "caution": "Some of these results are doubtful; see the notes after them.", "structure": {"cell": {"a": 7.203, "b": 9.459, "c": 5.817, "beta": 125.73}, "sites": [["Ca", "4e", 0, 0.3895, 0.25], ["Ni", "4a", 0, 0, 0], ["Rh", "4c", 0.25, 0.25, 0], ["O", "8f", 0.0517, 0.2293, 0.5673], ["O", "8f", 0.2398, 0.0405, 0.929]], "relaxed_in": "r²SCAN+U (U = 2.4 eV on Ni)", "starting_structure": "a calculated one from the Alexandria database"}, "values": {"band_gap_eV": 1.03, "gap_type": "indirect", "valence_top_at": "Γ", "conduction_bottom_at": "near k = (0.13, 0, 0.33)", "least_direct_gap_eV": 1.13, "least_direct_gap_at": "Γ", "sizes_of_the_largest_moments_within_atomic_spheres_μB": {"Ni": 1.67, "Rh": 0.56}}, "ground_state": {"method": "r²SCAN+U", "program": "dft", "energy_above_hull_meV_per_atom": 81, "band_gap_eV": 0.0, "magnetic_order": "ferrimagnetic"}, "notes_on_the_results": {"notes": ["Both edges belong to the majority spin.", "HSE06 can hold up moments and open a false gap in a compound of a 4d or 5d metal that is really a metal, as many ruthenates and molybdates are.", "The structure was relaxed as a metal's, since r²SCAN+U leaves it no gap.", "The remaining notes are on the crystal's structure and ground state.", "The crystal's relaxation began in space group Imma with 14 atoms in the primitive cell, and didn't keep that symmetry.", "The gap depends on the magnetic order: on the k-points of the final runs in r²SCAN+U, an order with opposed spins at +6.5 meV per Ni has a gap of about 0.3 eV, where the given order has none.", "The crystal comes out as a metal with its U, which suits insulators: a U favours moments, and an order of charges or orbitals that would open a gap can be missed.", "The ground state leaves out spin–orbit coupling, which is strong on Rh, and can change or remove the moments, and with them the order and any gap."]}, "run_times": {"this_property": ["HSE06 single point with band energies, 2 runs (14 atoms, 90 k-points, spin-polarised): 95 s (bands at 5 k-points) and 2.1 min (bands at 11 k-points) on 16 vCPUs (AMD EPYC)."]}}